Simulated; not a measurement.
{"formula": "SrZnBiH", "space_group": "P3m1", "property": "spin–orbit splittings at the band edges", "method": {"name": "r²SCAN with spin–orbit coupling", "program": "dft", "known_error": "In our tests on 11 semiconductors with no atom heavier than tellurium, r²SCAN's split-off energies were typically 5% under the measured ones (in Carrier and Wei, arXiv:cond-mat/0403409), while its gaps are usually too narrow, and its spin splittings have had only one test against measurement (Sakano et al., arXiv:1205.3005)."}, "notes": ["The bands, and so the gap, were made self-consistent with spin–orbit coupling, with no atom moved.", "The remaining notes are on the crystal's structure and ground state.", "The ground state's two gaps alone don't show whether spin–orbit coupling has inverted the bands.", "Without spin–orbit coupling, the gap in r²SCAN of a compound of Pb, Bi or Po can be far wider than the real one, as it is in PbTe and Bi₂Te₃.", "With spin–orbit coupling a gap in r²SCAN is usually too narrow, unless the bands are inverted, so it needn't be nearer the real one than the gap without."], "caution": "Some of these results are doubtful; see the notes after them.", "values": {"r²SCAN_gap_without_the_coupling_eV": 0.83, "r²SCAN_gap_with_the_coupling_eV": 0.29, "valence_spin_splitting_meV": 0, "valence_spin_splitting_coefficient_α_eV_Å": "under 0.05", "conduction_spin_splitting_meV": 10, "conduction_spin_splitting_coefficient_α_eV_Å": 1.1}, "structure": {"cell": {"a": 4.524, "c": 5.086}, "sites": [["Sr", "1a", 0, 0, 0], ["Zn", "1b", "1/3", "2/3", 0.3907], ["Bi", "1c", "2/3", "1/3", 0.5455], ["H", "1b", "1/3", "2/3", 0.0593]], "relaxed_in": "r²SCAN", "starting_structure": "a calculated one from the Alexandria database"}, "ground_state": {"method": "r²SCAN", "program": "dft", "energy_above_hull_meV_per_atom": 0, "magnetic_order": "none"}, "notes_on_the_results": {"notes": ["In so narrow a gap the coupling may have inverted the bands, which this calculation doesn't check.", "r²SCAN's gap with the coupling, 0.29 eV, is well under HSE06's with spin–orbit coupling, 0.50, which can make the spin splittings many times too large.", "Without the coupling, the valence edge at A has three levels within 365 meV. With it, the second pair of levels there lies 447 meV lower than the first, and the third 1.92 eV lower. The closest fit to one threefold level has a split-off energy of 1.67 eV. That doesn't count as a value, since levels so far apart may be unrelated, and fit by chance.", "Without the coupling, the conduction edge isn't a threefold level that lies clear of the other bands, so it gets no split-off energy.", "Spins at the valence edge: the band's two branches lie within 1 meV of each other. Near A they have no splitting that is linear in k, or one with a coefficient under 0.05 eV Å. The fit gives about 0.011, which is too small to be resolved here.", "Spins at the conduction edge: the band's two branches lie 9.5 meV apart. The edge lies 0.004 Å⁻¹ from A, where time reversal makes them meet, and 2.1 meV lower than the band there. Near A they part by 2αk, with a linear coefficient α of 1.14 eV Å across [0 0 1] and next to nothing along it. The spins circle round the point at right angles to k, in Rashba's pattern. Their component along any one axis makes up at most 50% of their squared length, with each direction of k weighted by its splitting squared. Rashba's pattern makes up 100% of the spins' squared length, with the same weights."]}, "run_times": {"this_property": ["r²SCAN+SOC single point with band energies (4 atoms, 180 k-points, with a search for the band edges over many further k-points): 6 s on 16 vCPUs (AMD EPYC)."]}}